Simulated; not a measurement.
{"series": "A free film of polar orthorhombic (Pca2₁) Hf0.5Zr0.5O2 with (011) faces, 8 layers of cations thick, at its crystal's own lattice, with n × (O replaced by NH) on each face of the cell", "what_changes": "the number n", "about": "These values are gathered from the members' own records, and the series may have further members that aren't given here. A pair of members is compared in the methods that have both. The methods disagree on it if two put it in opposite orders, each by more than any stated margin, and it's otherwise too close to tell if one is within that margin. Signs are counted likewise. A percentage is null where the mean size is within the margin. Agreement between methods doesn't show that they're right.", "quantities": [{"quantity": "the film's energy over the compound's usual crystal, against free NH3 and H2O at 0 K, in meV per cation", "methods_and_checks": ["Single points, in VASP unless another code is named, on r²SCAN+rVV10 structures that the learned potential PET-MAD searched, at 0 K with static nuclei. One-shot HSE06 is HSE06's energy and levels on r²SCAN+rVV10's orbitals, without self-consistency. It hasn't been checked against measurements. A search with twice the effort, from another seed, found a lower form, by over 0.02 J/m², in 3 of 34 films with an ending or moved ions that keep their phase. The largest gain was 0.09 J/m², or 8% of their mean surface energy. The records give the forms so found, but a film with no such start may have missed as much."], "members": [{"member": "n = 1", "note": "A film that we count as having left this phase is 0.30 J/m² lower in r²SCAN+rVV10. Its faces have over 11 μC/cm² of uncancelled charge. Any faces with which it leaves its phase are passed over, so its faces needn't be those that it has at other thicknesses. The bare film that its change counts from is only metastable, 0.35 J/m² over one that has left the phase, in r²SCAN+rVV10.", "r²SCAN+rVV10": 768.7, "r²SCAN": 714.2, "PBEsol": 659.4, "LDA": 712.5, "one-shot HSE06": 671.9, "HSE06": 670.8}, {"member": "n = 3", "note": "Its faces have over 11 μC/cm² of uncancelled charge. It may be partway to the tetragonal (P4₂/nmc) phase, whose crystal, turned and evenly strained, fits its middle better than its own does: the atoms are a root-mean-square 0.31 Å off, against 0.33. The bare film that its change counts from lies on another cut of the crystal, so that change includes rearranging the film from one cut to the other. The bare film that its change counts from is only metastable, 0.35 J/m² over one that has left the phase, in r²SCAN+rVV10.", "r²SCAN+rVV10": 991.4, "r²SCAN": 944.1, "PBEsol": 868.4, "LDA": 932.5, "one-shot HSE06": 887.7, "HSE06": 886.2}], "agreement": {"margin": 3.0, "all methods": {"on_each_member's_sign": {"agree": 2, "disagree": 0}, "on_each_pair's_order": {"agree": 1, "disagree": 0}}, "r²SCAN against r²SCAN+rVV10": {"on_each_member's_sign": {"agree": 2, "disagree": 0}, "on_each_pair's_order": {"agree": 1, "disagree": 0}, "mean_difference": -50.9, "mean_absolute_difference_as_percent_of_the_mean_size": 5.8, "mean_absolute_difference_in_changes_between_members_as_percent_of_their_mean_size": 3.2}, "PBEsol against r²SCAN+rVV10": {"on_each_member's_sign": {"agree": 2, "disagree": 0}, "on_each_pair's_order": {"agree": 1, "disagree": 0}, "mean_difference": -116.0, "mean_absolute_difference_as_percent_of_the_mean_size": 13.2, "mean_absolute_difference_in_changes_between_members_as_percent_of_their_mean_size": 6.2}, "LDA against r²SCAN+rVV10": {"on_each_member's_sign": {"agree": 2, "disagree": 0}, "on_each_pair's_order": {"agree": 1, "disagree": 0}, "mean_difference": -57.6, "mean_absolute_difference_as_percent_of_the_mean_size": 6.5, "mean_absolute_difference_in_changes_between_members_as_percent_of_their_mean_size": 1.2}, "one-shot HSE06 against r²SCAN+rVV10": {"on_each_member's_sign": {"agree": 2, "disagree": 0}, "on_each_pair's_order": {"agree": 1, "disagree": 0}, "mean_difference": -100.0, "mean_absolute_difference_as_percent_of_the_mean_size": 11.4, "mean_absolute_difference_in_changes_between_members_as_percent_of_their_mean_size": 3.1}, "HSE06 against r²SCAN+rVV10": {"on_each_member's_sign": {"agree": 2, "disagree": 0}, "on_each_pair's_order": {"agree": 1, "disagree": 0}, "mean_difference": -102.0, "mean_absolute_difference_as_percent_of_the_mean_size": 11.5, "mean_absolute_difference_in_changes_between_members_as_percent_of_their_mean_size": 3.3}}}, {"quantity": "the film's gap, in eV", "methods_and_checks": ["Single points, in VASP unless another code is named, on r²SCAN+rVV10 structures that the learned potential PET-MAD searched, at 0 K with static nuclei. One-shot HSE06 is HSE06's energy and levels on r²SCAN+rVV10's orbitals, without self-consistency. The crystals' ionisation energies in HSE06, one-shot or self-consistent, against 9 from photoemission on oxides and GaN: 7% off on average (our mark is 10%), and 3 are too large in size; the changes between them are 71% off (mark 50%), and 24 of 27 go the right way. This missed our marks. A search with twice the effort, from another seed, found a lower form, by over 0.02 J/m², in 3 of 34 films with an ending or moved ions that keep their phase. The largest gain was 0.09 J/m², or 8% of their mean surface energy. The records give the forms so found, but a film with no such start may have missed as much. With hydrogen on the faces, the levels depend on which of several nearly tied arrangements is lowest. In 33 of our first 94 watered films with several forms, those within 0.1 eV of each other differed by over 0.5 eV in the vacuum's step, and by up to 1.9 eV, or 30% of an ionisation energy. One-shot gaps are wider than self-consistent ones by 10% in TiO2, 32% in CeO2, and within 5% of them in our other compounds that had both."], "members": [{"member": "n = 1", "note": "A film that we count as having left this phase is 0.30 J/m² lower in r²SCAN+rVV10. Its faces have over 11 μC/cm² of uncancelled charge. Any faces with which it leaves its phase are passed over, so its faces needn't be those that it has at other thicknesses. The bare film that its change counts from is only metastable, 0.35 J/m² over one that has left the phase, in r²SCAN+rVV10.", "r²SCAN+rVV10": 3.16, "one-shot HSE06": 4.27, "HSE06": 4.14}, {"member": "n = 3", "note": "Its faces have over 11 μC/cm² of uncancelled charge. It may be partway to the tetragonal (P4₂/nmc) phase, whose crystal, turned and evenly strained, fits its middle better than its own does: the atoms are a root-mean-square 0.31 Å off, against 0.33. The bare film that its change counts from lies on another cut of the crystal, so that change includes rearranging the film from one cut to the other. The bare film that its change counts from is only metastable, 0.35 J/m² over one that has left the phase, in r²SCAN+rVV10.", "r²SCAN+rVV10": 2.92, "one-shot HSE06": 3.75, "HSE06": 3.51}], "agreement": {"margin": 0.05, "all methods": {"on_each_member's_sign": {"agree": 2, "disagree": 0}, "on_each_pair's_order": {"agree": 1, "disagree": 0}}, "one-shot HSE06 against r²SCAN+rVV10": {"on_each_member's_sign": {"agree": 2, "disagree": 0}, "on_each_pair's_order": {"agree": 1, "disagree": 0}, "mean_difference": 0.97, "mean_absolute_difference_as_percent_of_the_mean_size": 31.9, "mean_absolute_difference_in_changes_between_members_as_percent_of_their_mean_size": 116.7}, "HSE06 against r²SCAN+rVV10": {"on_each_member's_sign": {"agree": 2, "disagree": 0}, "on_each_pair's_order": {"agree": 1, "disagree": 0}, "mean_difference": 0.785, "mean_absolute_difference_as_percent_of_the_mean_size": 25.8, "mean_absolute_difference_in_changes_between_members_as_percent_of_their_mean_size": 162.5}}}, {"quantity": "the energy of the change from the bare film, against free NH3 and H2O at 0 K, in eV for each (O replaced by NH)", "methods_and_checks": ["Single points, in VASP unless another code is named, on r²SCAN+rVV10 structures that the learned potential PET-MAD searched, at 0 K with static nuclei. One-shot HSE06 is HSE06's energy and levels on r²SCAN+rVV10's orbitals, without self-consistency. It hasn't been checked against measurements. A search with twice the effort, from another seed, found a lower form, by over 0.02 J/m², in 3 of 34 films with an ending or moved ions that keep their phase. The largest gain was 0.09 J/m², or 8% of their mean surface energy. The records give the forms so found, but a film with no such start may have missed as much."], "members": [{"member": "n = 1", "note": "A film that we count as having left this phase is 0.30 J/m² lower in r²SCAN+rVV10. Its faces have over 11 μC/cm² of uncancelled charge. Any faces with which it leaves its phase are passed over, so its faces needn't be those that it has at other thicknesses. The bare film that its change counts from is only metastable, 0.35 J/m² over one that has left the phase, in r²SCAN+rVV10.", "r²SCAN+rVV10": 1.08, "r²SCAN": 1.118, "PBEsol": 0.969, "LDA": 0.96, "one-shot HSE06": 1.02, "HSE06": 1.019}, {"member": "n = 3", "note": "Its faces have over 11 μC/cm² of uncancelled charge. It may be partway to the tetragonal (P4₂/nmc) phase, whose crystal, turned and evenly strained, fits its middle better than its own does: the atoms are a root-mean-square 0.31 Å off, against 0.33. The bare film that its change counts from lies on another cut of the crystal, so that change includes rearranging the film from one cut to the other. The bare film that its change counts from is only metastable, 0.35 J/m² over one that has left the phase, in r²SCAN+rVV10.", "r²SCAN+rVV10": 0.954, "r²SCAN": 0.986, "PBEsol": 0.88, "LDA": 0.907, "one-shot HSE06": 0.915, "HSE06": 0.914}], "agreement": {"margin": 0.03, "all methods": {"on_each_member's_sign": {"agree": 2, "disagree": 0}, "on_each_pair's_order": {"agree": 1, "disagree": 0}}, "r²SCAN against r²SCAN+rVV10": {"on_each_member's_sign": {"agree": 2, "disagree": 0}, "on_each_pair's_order": {"agree": 1, "disagree": 0}, "mean_difference": 0.035, "mean_absolute_difference_as_percent_of_the_mean_size": 3.4, "mean_absolute_difference_in_changes_between_members_as_percent_of_their_mean_size": 4.8}, "PBEsol against r²SCAN+rVV10": {"on_each_member's_sign": {"agree": 2, "disagree": 0}, "on_each_pair's_order": {"agree": 1, "disagree": 0}, "mean_difference": -0.0925, "mean_absolute_difference_as_percent_of_the_mean_size": 9.1, "mean_absolute_difference_in_changes_between_members_as_percent_of_their_mean_size": 29.4}, "LDA against r²SCAN+rVV10": {"on_each_member's_sign": {"agree": 2, "disagree": 0}, "on_each_pair's_order": {"agree": 1, "disagree": 0}, "mean_difference": -0.0835, "mean_absolute_difference_as_percent_of_the_mean_size": 8.2, "mean_absolute_difference_in_changes_between_members_as_percent_of_their_mean_size": 57.9}, "one-shot HSE06 against r²SCAN+rVV10": {"on_each_member's_sign": {"agree": 2, "disagree": 0}, "on_each_pair's_order": {"agree": 1, "disagree": 0}, "mean_difference": -0.0495, "mean_absolute_difference_as_percent_of_the_mean_size": 4.9, "mean_absolute_difference_in_changes_between_members_as_percent_of_their_mean_size": 16.7}, "HSE06 against r²SCAN+rVV10": {"on_each_member's_sign": {"agree": 2, "disagree": 0}, "on_each_pair's_order": {"agree": 1, "disagree": 0}, "mean_difference": -0.0505, "mean_absolute_difference_as_percent_of_the_mean_size": 5.0, "mean_absolute_difference_in_changes_between_members_as_percent_of_their_mean_size": 16.7}}}, {"quantity": "the vacuum's level beside the polarisation's negative face, over that beside its positive one, in eV", "methods_and_checks": ["Single points, in VASP unless another code is named, on r²SCAN+rVV10 structures that the learned potential PET-MAD searched, at 0 K with static nuclei. One-shot HSE06 is HSE06's energy and levels on r²SCAN+rVV10's orbitals, without self-consistency. It hasn't been checked against measurements. A search with twice the effort, from another seed, found a lower form, by over 0.02 J/m², in 3 of 34 films with an ending or moved ions that keep their phase. The largest gain was 0.09 J/m², or 8% of their mean surface energy. The records give the forms so found, but a film with no such start may have missed as much. With hydrogen on the faces, the levels depend on which of several nearly tied arrangements is lowest. In 33 of our first 94 watered films with several forms, those within 0.1 eV of each other differed by over 0.5 eV in the vacuum's step, and by up to 1.9 eV, or 30% of an ionisation energy."], "members": [{"member": "n = 1", "note": "A film that we count as having left this phase is 0.30 J/m² lower in r²SCAN+rVV10. Its faces have over 11 μC/cm² of uncancelled charge. Any faces with which it leaves its phase are passed over, so its faces needn't be those that it has at other thicknesses. The bare film that its change counts from is only metastable, 0.35 J/m² over one that has left the phase, in r²SCAN+rVV10.", "r²SCAN+rVV10": 1.13, "r²SCAN": 1.13, "PBEsol": 1.04, "LDA": 1.04}, {"member": "n = 3", "note": "Its faces have over 11 μC/cm² of uncancelled charge. It may be partway to the tetragonal (P4₂/nmc) phase, whose crystal, turned and evenly strained, fits its middle better than its own does: the atoms are a root-mean-square 0.31 Å off, against 0.33. The bare film that its change counts from lies on another cut of the crystal, so that change includes rearranging the film from one cut to the other. The bare film that its change counts from is only metastable, 0.35 J/m² over one that has left the phase, in r²SCAN+rVV10.", "r²SCAN+rVV10": 0.71, "r²SCAN": 0.71, "PBEsol": 0.63, "LDA": 0.64}], "agreement": {"margin": 0.05, "all methods": {"on_each_member's_sign": {"agree": 2, "disagree": 0}, "on_each_pair's_order": {"agree": 1, "disagree": 0}}, "r²SCAN against r²SCAN+rVV10": {"on_each_member's_sign": {"agree": 2, "disagree": 0}, "on_each_pair's_order": {"agree": 1, "disagree": 0}, "mean_difference": 0.0, "mean_absolute_difference_as_percent_of_the_mean_size": 0.0, "mean_absolute_difference_in_changes_between_members_as_percent_of_their_mean_size": 0.0}, "PBEsol against r²SCAN+rVV10": {"on_each_member's_sign": {"agree": 2, "disagree": 0}, "on_each_pair's_order": {"agree": 1, "disagree": 0}, "mean_difference": -0.085, "mean_absolute_difference_as_percent_of_the_mean_size": 9.2, "mean_absolute_difference_in_changes_between_members_as_percent_of_their_mean_size": 2.4}, "LDA against r²SCAN+rVV10": {"on_each_member's_sign": {"agree": 2, "disagree": 0}, "on_each_pair's_order": {"agree": 1, "disagree": 0}, "mean_difference": -0.08, "mean_absolute_difference_as_percent_of_the_mean_size": 8.7, "mean_absolute_difference_in_changes_between_members_as_percent_of_their_mean_size": 4.8}}}, {"quantity": "the polar shift in the film's middle, as a percentage of the crystal's", "methods_and_checks": ["Single points, in VASP unless another code is named, on r²SCAN+rVV10 structures that the learned potential PET-MAD searched, at 0 K with static nuclei. One-shot HSE06 is HSE06's energy and levels on r²SCAN+rVV10's orbitals, without self-consistency. It hasn't been checked against measurements. A search with twice the effort, from another seed, found a lower form, by over 0.02 J/m², in 3 of 34 films with an ending or moved ions that keep their phase. The largest gain was 0.09 J/m², or 8% of their mean surface energy. The records give the forms so found, but a film with no such start may have missed as much. With hydrogen on the faces, the levels depend on which of several nearly tied arrangements is lowest. In 33 of our first 94 watered films with several forms, those within 0.1 eV of each other differed by over 0.5 eV in the vacuum's step, and by up to 1.9 eV, or 30% of an ionisation energy."], "members": [{"member": "n = 1", "note": "A film that we count as having left this phase is 0.30 J/m² lower in r²SCAN+rVV10. Its faces have over 11 μC/cm² of uncancelled charge. Any faces with which it leaves its phase are passed over, so its faces needn't be those that it has at other thicknesses. The bare film that its change counts from is only metastable, 0.35 J/m² over one that has left the phase, in r²SCAN+rVV10.", "r²SCAN+rVV10": 37.0}, {"member": "n = 3", "note": "Its faces have over 11 μC/cm² of uncancelled charge. It may be partway to the tetragonal (P4₂/nmc) phase, whose crystal, turned and evenly strained, fits its middle better than its own does: the atoms are a root-mean-square 0.31 Å off, against 0.33. The bare film that its change counts from lies on another cut of the crystal, so that change includes rearranging the film from one cut to the other. The bare film that its change counts from is only metastable, 0.35 J/m² over one that has left the phase, in r²SCAN+rVV10.", "r²SCAN+rVV10": 45.0}]}]}